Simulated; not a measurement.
{"molecule": "VH4", "what": "How vanadium tetrahydride ionises, takes up an electron and breaks into ions, in the gas", "formula": "H4V", "about": "Each species is calculated as one molecule in vacuum, in its lowest form found. Molecules are chosen to fill series, and some have never been made.", "series": ["The ions of MH4, in the gas", "The ions of VX4, in the gas", "The ions of VHₙ, in the gas", "The ions of VH₄₋ₙEtₙ, in the gas", "The ions of VH₄₋ₙ(vinyl)ₙ, in the gas", "The ions of VH₄₋ₙ(NHMe)ₙ, in the gas", "Ions by the loss of H from MH4, in the gas", "Ions by the loss of X from VX4, in the gas", "Ions by the loss of H from VHₙ, in the gas"], "method": {"program": "PySCF 2.15.1, with density fitting. Our own code converges most of its orbitals, by direct minimisation, moves the atoms, and does some of its sums in a faster order.", "structures": "Relaxed in ωB97X-D3(BJ) and def2-TZVP (def2-SVP on C and H past 12 atoms), with core potentials beyond Kr, and with diffuse s and p functions for an anion. Differences of its forces gave the harmonic vibrations. Hirshfeld's charges and spins rest on spherical, spin-restricted Hartree–Fock atoms in their ground configurations, with fractional fillings.", "search": "A neutral's shapes, conformers and spins were searched with the learned potential OrbMol-v2, and then with DFT. Each ion was relaxed in its likely spins, first in def2-SVP, from the neutral's structure, from forms that the potential proposed and, with up to 8 atoms, from stretched and bent ones. It's the lowest form that any start reached, even if its bonds changed. Other isomers weren't searched for, and may lie lower.", "energies": "Differences of single points on those structures, with all electrons and scalar relativity (X2C), in x2c-TZVPPall with diffuse s, p and d functions (on H, x2c-TZVPall with a diffuse s). Each electronic state is the lowest found in ωB97X-D3(BJ), and the other methods start from it. Open shells are unrestricted, and so is a singlet where that was found to lower it. The main method is ωB97M-V, whose VV10 term is added after convergence, and B2GP-PLYP is a double hybrid. Each species has the spin that is lowest in ωB97M-V, unless all three other functionals put another lower. PBE0, and r²SCAN more so, tend to spread a hole or an extra electron too widely, which makes such ions too stable. An anion counts only if it holds its electron, in ωB97M-V and at its own structure, since the energy of one that doesn't depends on the basis.", "CCSD(T)": "On BHandHLYP's determinant of the same state, in x2c-QZVPPall with diffuse s to f functions (on H, x2c-TZVPPall with diffuse s and p). The empty orbitals are cut to the natural ones with fillings over about 10⁻⁴, and MP2 adds the rest. The valence is correlated, with the outer core of groups 1 to 12 and the filled d shell of groups 13 and 14. It isn't extrapolated to a complete basis.", "shared_terms": "Every method's value includes the same spin–orbit shift, from two-component X2C with Boettger's screening, in a split-valence basis, with 30% exact and 70% non-collinear Slater exchange, whose spin part is scaled where a transition metal's spin would otherwise change. In tests that scaling itself lowered a state by up to 0.14 eV (2% of an ionisation energy), and which states had it isn't recorded. The shift can also miss much of a degenerate level's lowering, which matters most in small radicals of heavy metals. Adiabatic values and thresholds are for 0 K, with the same unscaled zero-point energies. Vertical ones have none. An affinity is positive where the anion lies below the neutral.", "neutrals_whose_search_was_refined_in_PBE0-D3(BJ)_in_dft": ["VH4", "VH3"]}, "checks_against_measurements": ["On 24 measured vertical ionisation energies of transition metals' compounds (d⁰ and d¹⁰ halides and oxides, metallocenes and two carbonyls), ωB97M-V is off by a mean of 0.22 eV (2.3%), which passes the limit of 5% that was set beforehand, as do its trends. It had no case like this one, so this counts as unchecked.", "On 23 measured adiabatic ionisation energies of transition metals' compounds (small oxides, carbonyls, Cp compounds and three monofluorides), ωB97M-V is off by a mean of 0.22 eV (2.9%), which passes the limit of 5% that was set beforehand, as do its trends. It had no case like this one, so this counts as unchecked.", "On 36 measured adiabatic electron affinities of transition metals' compounds (mostly oxides and carbonyls, with only two halides), ωB97M-V is off by a mean of 0.20 eV (9.8%), which passes the limit of 12% that was set beforehand, as do its trends. It had no case like this one, so this counts as unchecked.", "On 14 measured vertical detachment energies (two thirds of them of metal halides' closed-shell anions), ωB97M-V is off by a mean of 0.13 eV (2.7%), but that is too few to judge. It gave no value for 1 more. Its mean signed error is -2.0%, and its largest is 0.22 eV. Its differences between related molecules are 17% off, and 5 of the 5 that are clearly not zero have the right sign. The other methods' mean errors are PBE0-D3(BJ) 11.1% on 14, r²SCAN-D4 15.0% on 14, B2GP-PLYP-D3(BJ) 5.4% on 14, CCSD(T) 1.2% on 14.", "On 16 measured thresholds of dissociative ionisation (of halomethanes, three hydrides and three carbonyls), ωB97M-V is off by a mean of 0.25 eV (2.1%), which passes the limit of 3% that was set beforehand, as do its trends. It had no case like this one, so this counts as unchecked.", "Vertical affinities and the other thresholds have no check of their own."], "check_of_the_search": "120 of these molecules, of up to 25 atoms, were drawn at random and calculated again from other starts, with twice the search. Of 63 main-group ones, 59 kept their ionisation energies and adiabatic affinity within 0.05 eV (about 0.5% of an ionisation energy), and in 1 a value changed by over 0.2 eV or only one search found the ion. Of 57 with a transition metal, 54 kept their ionisation energies and adiabatic affinity within 0.05 eV (about 0.5% of an ionisation energy), and in none a value changed by over 0.2 eV or only one search found the ion.", "check_in_a_second_code": "Psi4 1.11 repeated ωB97M-V's single points for 56 small molecules drawn at random, from its own first guess and with no search for the electronic state. Of 99 adiabatic ionisation energies and affinities, 88 agree within 0.02 eV (about 0.2% of an ionisation energy, or 1% of an affinity), and 9 differ by over 0.1 eV. In 8 of those Psi4's total energies are the higher, as they would be if it stopped in a higher state. The median difference is 0.3 meV. ", "doubts": ["Some of these results are doubtful; see the notes after them."], "ionisation": {"vertical_ionisation_energy": {"eV": {"ωB97M-V": 9.45, "PBE0-D3(BJ)": 9.49, "r²SCAN-D4": 9.34, "B2GP-PLYP-D3(BJ)": 9.2, "CCSD(T)": 9.18}, "agreement": "They agree on its sign, and span 0.31 eV (3% of ωB97M-V's).", "of_which_eV": {"spin–orbit": 0.0}}, "adiabatic_ionisation_energy": {"the_ion_is": "rearranged", "eV": {"ωB97M-V": 6.44, "PBE0-D3(BJ)": 6.47, "r²SCAN-D4": 6.89, "B2GP-PLYP-D3(BJ)": 6.43, "CCSD(T)": 6.76}, "agreement": "They agree on its sign, and span 0.46 eV (7% of ωB97M-V's).", "of_which_eV": {"zero-point": 0.2, "spin–orbit": -0.01}}, "the_ion's_relaxation_from_the_neutral's_structure_in_ωB97M-V_eV": -3.21, "the_orbital_that_is_emptied_in_ωB97M-V": {"percent_on": {"V 3d": 98}, "rms_radius_Å": 0.8, "without_that_electron_it_is_a": "singlet"}, "notes": ["VH4⁺ has 2 new H–H contacts at a bonding distance (0.83 Å).", "A spectrum is unlikely to show the adiabatic value, since that form is so unlike the neutral, and a barrier may lie between them.", "In the search's def2-SVP, the lowest form with the neutral's bonds is a singlet 3.6 eV higher, which may not be a minimum."]}, "attachment": {"vertical_electron_affinity": {"eV": {"ωB97M-V": 2.24, "PBE0-D3(BJ)": 2.18, "r²SCAN-D4": 2.08, "B2GP-PLYP-D3(BJ)": 2.13, "CCSD(T)": 2.16}, "agreement": "They agree on its sign, and span 0.16 eV (7% of ωB97M-V's).", "of_which_eV": {"spin–orbit": 0.0}}, "adiabatic_electron_affinity": {"eV": {"ωB97M-V": 2.55, "PBE0-D3(BJ)": 2.5, "r²SCAN-D4": 2.38, "B2GP-PLYP-D3(BJ)": 2.43, "CCSD(T)": 2.44}, "agreement": "They agree on its sign, and span 0.17 eV (7% of ωB97M-V's).", "of_which_eV": {"zero-point": 0.05, "spin–orbit": 0.0}}, "anion's_vertical_detachment_energy": {"eV": {"ωB97M-V": 2.83, "PBE0-D3(BJ)": 2.7, "r²SCAN-D4": 2.56, "B2GP-PLYP-D3(BJ)": 2.77, "CCSD(T)": 2.69}, "agreement": "They agree on its sign, and span 0.27 eV (10% of ωB97M-V's).", "of_which_eV": {"spin–orbit": 0.0}}, "the_ion's_relaxation_from_the_neutral's_structure_in_ωB97M-V_eV": -0.26, "the_extra_electron's_orbital_in_the_relaxed_anion_in_ωB97M-V": {"percent_on": {"V 3d": 99}, "rms_radius_Å": 0.9, "without_that_electron_it_is_a": "doublet"}}, "breaking": {"a_threshold_is": "The least energy that an electron has to bring, for two parts at rest in their lowest forms. An ion can appear later than that, since no barrier or rate of breaking is calculated, and attachment happens only at the molecule's resonances, which aren't calculated either. A negative threshold means that the step gives out energy. To break a bond into neutrals or an ion pair, an electron usually has to excite the molecule first, which can take several eV more than the energy given. Only the breaks that are listed were calculated, and another, such as one within a ligand or the loss of H2 or HX, may need less.", "breaks": [{"parts": [{"species": "VH3", "name": "vanadium trihydride", "spins": {"VH3": "triplet", "VH3⁺": "quartet", "VH3⁻": "quartet"}, "in_ωB97M-V_eV": {"adiabatic ionisation energy, to VH3⁺ (rearranged)": 6.87, "adiabatic electron affinity": 1.53}, "notes": ["VH3⁺ has 1 new H–H contact at a bonding distance (0.77 Å).", "In the search's def2-SVP, the lowest form with the neutral's bonds is a doublet 2.9 eV higher, which may not be a minimum."]}, {"species": "H", "name": "hydrogen atom", "spins": {"H": "doublet", "H⁺": "singlet", "H⁻": "singlet"}, "in_ωB97M-V_eV": {"adiabatic ionisation energy": 13.45, "adiabatic electron affinity": 0.76}}], "thresholds": [{"bond dissociation energy at 0 K": "VH4 → VH3 + H", "eV": {"ωB97M-V": 1.62, "PBE0-D3(BJ)": 1.56, "r²SCAN-D4": 1.8, "B2GP-PLYP-D3(BJ)": 1.62, "CCSD(T)": 1.79}, "agreement": "They agree on its sign, and span 0.24 eV (15% of ωB97M-V's).", "of_which_eV": {"zero-point": -0.18, "spin–orbit": 0.0}}, {"dissociative ionisation": "e⁻ + VH4 → VH3⁺ (rearranged) + H + 2 e⁻", "eV": {"ωB97M-V": 8.49, "PBE0-D3(BJ)": 8.41, "r²SCAN-D4": 8.87, "B2GP-PLYP-D3(BJ)": 8.33, "CCSD(T)": 8.71}, "agreement": "They agree on its sign, and span 0.54 eV (6% of ωB97M-V's).", "of_which_eV": {"zero-point": -0.08, "spin–orbit": 0.0}, "dissociation_energy_of_VH4⁺_into_these_in_ωB97M-V_eV": 2.05}, {"dissociative ionisation": "e⁻ + VH4 → VH3 + H⁺ + 2 e⁻", "eV": {"ωB97M-V": 15.07, "PBE0-D3(BJ)": 15.2, "r²SCAN-D4": 15.4, "B2GP-PLYP-D3(BJ)": 15.2, "CCSD(T)": 15.4}, "agreement": "They agree on its sign, and span 0.33 eV (2% of ωB97M-V's).", "of_which_eV": {"zero-point": -0.18, "spin–orbit": 0.0}, "dissociation_energy_of_VH4⁺_into_these_in_ωB97M-V_eV": 8.64}, {"dissociative attachment": "e⁻ + VH4 → VH3⁻ + H", "eV": {"ωB97M-V": 0.09, "PBE0-D3(BJ)": 0.06, "r²SCAN-D4": 0.38, "B2GP-PLYP-D3(BJ)": 0.19, "CCSD(T)": 0.31}, "agreement": "They agree on its sign, and span 0.32 eV (356% of ωB97M-V's).", "of_which_eV": {"zero-point": -0.26, "spin–orbit": 0.0}, "dissociation_energy_of_VH4⁻_into_these_in_ωB97M-V_eV": 2.64}, {"dissociative attachment": "e⁻ + VH4 → VH3 + H⁻", "eV": {"ωB97M-V": 0.86, "PBE0-D3(BJ)": 0.98, "r²SCAN-D4": 1.12, "B2GP-PLYP-D3(BJ)": 1.11, "CCSD(T)": 1.07}, "agreement": "They agree on its sign, and span 0.26 eV (30% of ωB97M-V's).", "of_which_eV": {"zero-point": -0.18, "spin–orbit": 0.0}, "dissociation_energy_of_VH4⁻_into_these_in_ωB97M-V_eV": 3.41}, {"ion pair": "e⁻ + VH4 → VH3⁺ (rearranged) + H⁻ + e⁻", "eV": {"ωB97M-V": 7.73, "PBE0-D3(BJ)": 7.83, "r²SCAN-D4": 8.19, "B2GP-PLYP-D3(BJ)": 7.82, "CCSD(T)": 7.99}, "agreement": "They agree on its sign, and span 0.46 eV (6% of ωB97M-V's).", "of_which_eV": {"zero-point": -0.08, "spin–orbit": 0.0}}]}], "notes": ["In ωB97M-V the lowest dissociative ionisation here is e⁻ + VH4 → VH3⁺ (rearranged) + H + 2 e⁻, at 8.49 eV. It's the lowest in the other methods too.", "Of the thresholds given, the lowest whose ion keeps its own bonds is e⁻ + VH4 → VH3 + H⁺ + 2 e⁻, at 15.07 eV.", "In ωB97M-V the lowest dissociative attachment here is e⁻ + VH4 → VH3⁻ + H, at 0.09 eV. It's the lowest in the other methods too."]}, "structures": [{"species": "VH4", "spin": "doublet", "⟨S²⟩_in_ωB97M-V": 0.78, "in_ωB97X-D3(BJ)": {"parts": [{"part": "V", "count": 1, "Hirshfeld_charge_e": 0.44, "Hirshfeld_spin": 1.1}, {"part": "H", "count": 4, "distances_Å": {"V–H": 1.63}, "Hirshfeld_charge_e": -0.11, "Hirshfeld_spin": -0.03}], "angles_degrees": {"H–V–H": [101, 114]}, "zero_point_energy_eV": 0.599, "harmonic_wavenumbers_cm⁻¹": "25 485 489 489 715 1842 1842 1871 1905", "atoms_Å": "V 0.000 0.000 0.000; H 0.708 -1.409 -0.413; H 1.041 1.247 0.133; H -0.667 -0.007 1.487; H -1.081 0.169 -1.208"}}, {"species": "VH4⁺", "spin": "triplet", "⟨S²⟩_in_ωB97M-V": 2.05, "spins_relaxed": ["singlet", "triplet"], "electronic_energies_of_other_low_spins_over_this_one_eV": {"singlet": {"ωB97M-V": 0.45, "PBE0-D3(BJ)": 0.37, "r²SCAN-D4": 0.34, "B2GP-PLYP-D3(BJ)": 0.36, "note": "This is a mixture of spins (⟨S²⟩ is 1.37 in ωB97M-V), so the pure singlet's gap may differ much."}}, "starts_relaxed": {"by the learned potential": 40, "by DFT": 16}, "in_ωB97X-D3(BJ)": {"parts": [{"part": "V", "count": 1, "Hirshfeld_charge_e": 0.8, "Hirshfeld_spin": 1.99}, {"part": "H", "count": 4, "distances_Å": {"V–H": 1.79}, "Hirshfeld_charge_e": 0.05, "Hirshfeld_spin": 0.0}], "angles_degrees": {"H–V–H": [27, 63, 90, 117]}, "zero_point_energy_eV": 0.803, "harmonic_wavenumbers_cm⁻¹": "570 602 774 785 904 1576 1578 3045 3113", "atoms_Å": "V 0.000 0.000 0.000; H -0.153 -1.778 -0.138; H 0.619 0.081 -1.676; H -0.421 -1.619 0.633; H 0.486 -0.732 -1.559"}}, {"species": "VH4⁻", "spin": "triplet", "⟨S²⟩_in_ωB97M-V": 2.03, "spins_relaxed": ["singlet", "triplet"], "starts_relaxed": {"by the learned potential": 24, "by DFT": 15}, "in_ωB97X-D3(BJ)": {"parts": [{"part": "V", "count": 1, "Hirshfeld_charge_e": -0.04, "Hirshfeld_spin": 2.02}, {"part": "H", "count": 4, "distances_Å": {"V–H": 1.737}, "Hirshfeld_charge_e": -0.24, "Hirshfeld_spin": -0.01}], "angles_degrees": {"H–V–H": [109, 110]}, "zero_point_energy_eV": 0.554, "harmonic_wavenumbers_cm⁻¹": "559 559 588 588 588 1474 1474 1475 1626", "atoms_Å": "V 0.000 0.000 0.000; H 0.839 -1.488 -0.312; H 1.135 1.315 -0.004; H -0.778 -0.089 1.549; H -1.195 0.262 -1.233"}}], "notes_on_the_results": {"doubts": ["In the reference determinant of CCSD(T), VH4⁺ is a mixture of spins (⟨S²⟩ is 2.22, against 2.00 for a pure triplet), which makes CCSD(T) and B2GP-PLYP-D3(BJ) less sure.", "In the reference determinant of CCSD(T), VH4 at the anion's structure is a mixture of spins (⟨S²⟩ is 0.99, against 0.75 for a pure doublet), which makes CCSD(T) and B2GP-PLYP-D3(BJ) less sure."]}, "run_times": ["ωB97X-D3(BJ) relaxations of a neutral species, with its vibrations, and its single points in four functionals and with spin–orbit coupling, and its ions at that structure, its Hartree–Fock orbitals and its dipole in small fields, in PySCF, 3 runs (1 to 5 atoms): 6 to 167 s each on 4 vCPUs (AMD EPYC).", "CCSD(T) in a quadruple-zeta basis, in PySCF, 9 runs (1 to 5 atoms): 4 to 107 s each on 4 vCPUs (AMD EPYC).", "search over the ions' shapes, conformers and spins, with the learned potential OrbMol-v2, 2 runs (4 to 5 atoms): 32 to 49 s each on 4 vCPUs (AMD EPYC).", "ωB97X-D3(BJ) relaxations of a cation, with its vibrations, and its single points in four functionals and with spin–orbit coupling, in PySCF, 3 runs (1 to 5 atoms): 4 to 459 s each on 4 vCPUs (AMD EPYC).", "ωB97X-D3(BJ) relaxations of an anion, with its vibrations, and its single points in four functionals and with spin–orbit coupling, in PySCF, 3 runs (1 to 5 atoms): 4 to 231 s each on 4 vCPUs (AMD EPYC)."]}